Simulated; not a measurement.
{"formula": "Ti2Ru5SiB2", "space_group": "P4/mbm", "property": "relaxed structure and formation energy", "method": {"name": "r²SCAN", "program": "dft", "known_error": "On alloys and other crystals with few anions or none in our tests, it missed measured formation enthalpies by 0.05 eV per atom and volumes by 1.5% on average. Its competing phases and elements may have used any of our builds. Put on one zero, their energies agreed within 0.13 meV per atom in nine of ten, but about one magnetic run in fifty ended in another state."}, "notes": ["A learned potential took the relaxation's first steps, and DFT finished it. No distortion of lower symmetry was looked for, except any that an order of spins or orbitals brings, so the crystal may be unstable against one.", "The hull is built from a list of measured and predicted phases of these elements, in the same method. Most of those were relaxed by a learned potential and then loosely by DFT, which in a few left the potential's cell as it was.", "In our tests the cohesive energies of 22 transition metals missed by 0.4 eV per atom on average, and a compound carries its elements' errors in proportion.", "The states at the Fermi level are averaged over about 0.1 eV.", "A label such as Ru1 counts that element's sites, in the structure's order.", "Our list of phases has no other structure of this formula, so none was compared."], "structure": {"cell": {"a": 9.093, "c": 2.949}, "sites": [["Ti", "4g", 0.1747, 0.6747, 0], ["Ru", "2c", 0, 0.5, 0.5], ["Ru", "8j", 0.0715, 0.2093, 0.5], ["Si", "2a", 0, 0, 0], ["B", "4g", 0.3745, 0.8745, 0]], "relaxed_in": "r²SCAN", "before_relaxation": {"source": "a calculated one from the Alexandria database", "space_group": "P4/mbm", "cell": {"a": 9.161, "c": 2.966}, "sites": [["Ti", "4g", 0.1748, 0.6748, 0], ["Ru", "2c", 0, 0.5, 0.5], ["Ru", "8j", 0.071, 0.2095, 0.5], ["Si", "2a", 0, 0, 0], ["B", "4g", 0.3743, 0.8743, 0]]}}, "values": {"formation_energy_eV_per_atom": -0.744, "energy_above_hull_meV_per_atom": 0, "cohesive_energy_eV_per_atom": 6.53, "band_gap_eV": 0.0, "states_at_fermi_level_per_eV_per_atom": 0.44, "unenhanced_sommerfeld_coefficient_mJ_per_K2_per_mol_of_atoms": 1.03, "density_g_per_cm3": 8.86, "volume_Å3_per_atom": 12.19, "magnetic_order": "none", "dimensions_of_bonding": 3, "is_polar": false, "nearest_neighbours_Å": {"Ru–B": 2.16, "Ru–Si": 2.49, "Ti–B": 2.57}, "neighbours": {"Ti": "3 B (1 at 2.57 and 2 at 2.77 Å), 10 Ru (2 at 2.69, 4 at 2.76 and 4 at 2.88 Å) and 2 Ti at 2.95 Å", "Ru1": "4 B at 2.19 Å, 4 Ti at 2.69 Å and 6 Ru (4 at 2.72 and 2 at 2.95 Å)", "Ru2": "2 B at 2.16 Å (86° apart), 2 Si at 2.49 Å, 6 Ru at 2.72 to 2.95 Å and 4 Ti (2 at 2.76 and 2 at 2.88 Å)", "Si": "8 Ru at 2.49 Å [cube]", "B": "6 Ru (4 at 2.16 and 2 at 2.19 Å) and 3 Ti (1 at 2.57 and 2 at 2.77 Å)"}, "shortest_distances_of_other_pairs_Å": {"Si–Si": 2.95, "Ti–Si": 3.36}, "lowest_mixture_of_other_formulas": [{"formula": "Ru2TiSi", "space_group": "Fm-3m", "share_of_atoms": 0.4, "formation_energy_eV_per_atom": -0.968, "structure_is_from": "the Materials Project"}, {"formula": "TiB2", "space_group": "P6/mmm", "share_of_atoms": 0.3, "formation_energy_eV_per_atom": -1.115, "structure_is_from": "the Materials Project"}, {"formula": "Ru", "share_of_atoms": 0.3}], "energy_above_that_mixture_meV_per_atom": -22}, "notes_on_the_results": {"notes": ["The formation energy is relative to ω-Ti (lower in r²SCAN than its usual form), hcp Ru, diamond Si and α-rhombohedral B.", "The relaxed crystal is itself among the listed phases, one from Alexandria.", "No lower state came from starting with parallel or opposed spins."]}, "run_times": {"relaxation_and_ground_state": ["The learned potential PET-MAD, first guess at the structure, which DFT may not use (20 atoms): 35 s on 4 vCPUs (AMD EPYC).", "r²SCAN single point, 6 runs (20 atoms): from 14 s (126 k-points, light settings) to 28 s (126 k-points, spin-polarised, light settings) on 4 vCPUs (AMD EPYC), summing to 2.1 min.", "r²SCAN single point, 6 runs: from 7 s (20 atoms, 126 k-points, spin-polarised, light settings) to 23 s (40 atoms, 72 k-points, spin-polarised, light settings) on 16 vCPUs (AMD EPYC), summing to 86 s.", "r²SCAN relaxation, 2 runs (20 atoms): 14 s (144 k-points, 5 steps) and 17 s (352 k-points, 4 steps) on 16 vCPUs (AMD EPYC).", "r²SCAN single point with band energies (20 atoms, 162 k-points, bands at 120 k-points): 16 s on 16 vCPUs (AMD EPYC).", "Together these used 46 vCPU-minutes."]}}